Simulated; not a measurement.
{"property": "charge levels of a point defect", "host": "wurtzite GaN", "formula": "GaN", "space_group": "P6_3mc", "defect": "Sn on a site of Ga", "symbol": "Sn_Ga", "method": "The defects' values and the gaps are calculated by DFT, and not measured. The main ones are the hybrid HSE06's, with r²SCAN's beside them where those were obtained. The program is the DFT code, a plane-wave PAW code, at 420 eV, with one mean-value k-point in each supercell. In every functional the cell is held at r²SCAN's lattice, and the host's sites and the distances between them are r²SCAN's. At each charge r²SCAN relaxed many starts in the small cell (sites, bonds made or broken, spins and random moves), and the best of those in the main cell. HSE06 then relaxed the best few at the charges that might be stable, with further starts where a carrier might settle on one atom. Charged cells have Kumagai and Oba's correction (Phys. Rev. B 89, 195205), by our own code, with the static permittivity. Band edges are the perfect crystal's in the same functional, a hybrid's from a coarse mesh plus r²SCAN's change to a fine one, and they aren't shifted to the measured gap. As a check of the size, r²SCAN's lowest structures were relaxed again in the large cell. There is no spin–orbit coupling, dispersion term or vibrational energy. Each run's spin is collinear and fixed. Open shells with no net spin were tried only on dangling bonds in a covalent crystal, or where some moments had turned over by themselves. Holes on separate anions were mostly tried only with parallel spins, so their net spin is undecided.", "known_error": "Against 60 measured levels of pairs, most of them in Si and none a deep one in an oxide, this method's HSE06 missed by 0.09 eV on average and by at most 0.42, so close levels or spins may be in the wrong order, and 14 of the 60 came out metastable or at or beyond a band's edge. Against 18 measured binding energies HSE06 missed by 0.21 eV on average and by at most 0.74, nearly always binding too strongly. Other functionals' values weren't checked against measurements. Levels in wide-gap oxides and nitrides are probably less sure, since they move with the share of exact exchange. The large cell moved about 95% of r²SCAN's levels and bindings by 0.09 eV or less, though it tends to move a layered host's further. Searching 61 defects again, with three times the random moves, found a lower state in HSE06 for 5 of them, by 0.2 to 0.5 eV, and at 7 of 183 stable charges.", "definitions": "Each charge has the lowest sites, shape and spin that were found for it, so a level may join states on unlike sites. Levels are thermodynamic. Stable charges, structures and unlabelled values are HSE06's. A level at or just beyond an edge is of a localised state, and may lie inside the real gap, above all where HSE06's is too narrow. Another functional's values are for the same charges, from its own valence band, and may lie outside its own gap. They're left out where no such state was obtained in it, or its lowest isn't counted. A state isn't counted if a carrier has over 30% of its weight spread on the far half of the atoms, so shallow, hydrogen-like levels are missing, and such a donor or acceptor shows as charged across the gap. Nor is one in which the host breaks down at an extreme charge, by joining its anions with more holes than the parts bring or by further atoms leaving their sites, though most that have a milder charge's shape do count, as do most pairs with v_O at +2. Such states weren't searched in full. A state's energy is its cell's less the perfect cell's, with its electrons exchanged at the valence band's top and no reservoir for its atoms. Its nearest atoms are in Å from its middle. An atom's moment is the spin in its share of the cell, which can be a neighbour's dangling bond's. A small v is a vacancy.", "notes_with_values_in_HSE06_unless_they_name_another_method": [], "band_gap_eV": {"HSE06": 3.2, "r2SCAN": 2.35}, "stable_charges_in_HSE06": [1], "charge_transition_levels": [], "states": [{"method": "HSE06", "charge": 1, "stable_for_fermi_levels_eV": [0.0, 3.2], "net_spin_μB": 0, "structure": "One Sn lies on a 4-fold site of Ga, with 4 N at 2.04 to 2.05 Å.", "energy_eV": {"HSE06": -2244.951}, "of_which_Kumagai_Oba_correction_eV": 0.249, "nearest_atoms": ["Sn 0.00 0.00 0.00", "N 0.00 1.93 -0.66", "N -1.67 -0.96 -0.66", "N 1.67 -0.96 -0.66", "N 0.00 0.00 2.05"]}], "search": {"charges_tried": [-1, 0, 1, 2, 3], "r2SCAN_relaxations_in_the_small_cell": 256, "r2SCAN_relaxations_in_the_main_cell": 7, "HSE06_relaxations": 1}, "host_crystal": {"lattice": "relaxed in r²SCAN", "primitive_cell_Å": ["3.1830 0.0000 0.0000", "-1.5915 2.7566 0.0000", "0.0000 0.0000 5.1833"], "atoms_Å": ["Ga 0.0000 1.8377 0.0001", "Ga 1.5915 0.9189 2.5917", "N 0.0000 1.8377 1.9530", "N 1.5915 0.9189 4.5447"], "static_permittivity_in_r2SCAN_xx_yy_zz": [9.6, 9.6, 10.6], "supercells": {"small": {"atoms": 72, "nearest_image_Å": 9.9}, "main": {"atoms": 156, "nearest_image_Å": 12.6, "matrix": [[3, -1, 1], [-2, -3, 2], [1, -2, -2]], "k_point": [0.23, 0.27, 0.25]}, "large": {"atoms": 312, "nearest_image_Å": 16.4}}}, "run_times": ["search of many r²SCAN relaxations, four at a time, in the small cell, 5 runs (72 atoms): 470 to 838 s each on 16 vCPUs (AMD EPYC).", "r²SCAN relaxation, in the main cell, 8 runs: 49 to 181 s each on 8 vCPUs (AMD EPYC).", "HSE06 band edges, in the primitive cell (4 atoms): 11 s on 32 vCPUs (AMD EPYC).", "r²SCAN band edges, in the primitive cell, 2 runs (4 atoms): 6 to 9 s each on 32 vCPUs (AMD EPYC).", "HSE06 relaxation, in the main cell, 2 runs: 6 s each on one H100.", "r²SCAN relaxation, in the large cell: 58 s on 32 vCPUs (AMD EPYC).", "r²SCAN relaxation, in the large cell: 6 s on one H100."]}